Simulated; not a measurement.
{"subject": "A step of wet etching: the Si–B bond of SiH₂(OH)–BH₃⁻, attacked in water by H₂O₂ with HCl, as an oxidant, with 3 further water molecules", "context": "The cluster is a free molecule that stands for one site of boron-doped silicon, with no lattice to hold it. The etchant is met in the SC-2 clean. Clusters and etchants are crossed systematically, so this needn't be a workable etch, and one step's rate isn't a film's etch rate.", "cluster_smiles": "O[SiH2:1][BH3-:2]", "etchant_smiles": "[OH:3][OH:4].Cl", "numbered_atoms": "1 is the centre, 2 leaves it, and 3 or an atom like it attacks, and parts from 4. Protons on N, O, S and halogens are free to move, so the names are of the starting forms.", "total_charge": -1, "method": {"search": "A learned potential (OrbMol-v2), with a correction for the solvent that we fitted to DFT, searched at random for the complexes, intermediates and saddles, with protons passing directly or by way of the other molecules. It kept only paths on which the named etchant breaks the named bond, though a water may bind the centre too, and which leave the cluster's other bonds whole. So an attack by another of the molecules, on another bond or on a capping group may be faster. Most of that search ran on a quicker network that we taught to copy the potential, which then refined the lowest. A further search sought only a 1,2-shift, in which the oxidant's O binds one end of the bond, and the other end moves on to it as the oxidant splits. All structures are closed shells, so no path by way of radicals, or of the solid's own electrons and holes, was searched.", "structures_and_vibrations": "B3LYP-D4 in PySCF, in a C-PCM continuum of water with SMD's radii (but at least 2 Å for metals), then converged the lowest candidates, followed each saddle downhill to both its ends by relaxations in short steps, and gave the vibrations, by differences of its forces. Its basis is def2-SVP on H to F, and def2-TZVP on heavier atoms without the main groups' f functions, with diffuse functions on N, chalcogens and halogens. Every structure, vibration and energy here is from DFT or beyond. ", "energies": "Final energies are single points by PySCF, in the def2-TZVPD basis with density fitting, in SMD's continuum of water at 25 °C, with SMD18's radii for Br and I and at least 2 Å for each metal. Elements past Kr have def2's scalar-relativistic core potentials, and there is no other relativity, no spin–orbit coupling and no counterpoise correction. The second continuum is C-PCM, with 1.2 times the van der Waals radii (1.32 Å for H, and at least 2.4 Å for metals) and no surface tensions. The values in a vacuum are on the same structures. There most ions with two or more negative charges don't bind their last electrons, which only the basis holds in. CCSD(T) is a composite estimate of its basis limit in a vacuum, with ωB97M-V's solvation energy added: Hartree–Fock in quadruple zeta, MP2's correlation extrapolated from triple and quadruple zeta (both by PySCF), and Psi4's DLPNO-CCSD(T) less its local MP2 in triple zeta, with its normal cut-offs, but for a tight one on pairs and looser ones on triples. The bases are jun-cc-pV(n+d)Z for H, B to F and Al to Cl, cc-pwCVnZ for the d block, and aug-cc-pwCVnZ less its highest diffuse shell for the heavier p block, with core potentials from Cu on. The d block's outer cores and the heavier p block's d shells are correlated, and other cores are frozen. On 14 small reactions of ours, the local approximation was 0.014 eV (0.6% of their mean size) from canonical CCSD(T) on average, and at most 0.04 eV (3%), and bound every complex a little too weakly.", "charges_and_bond_orders": "Charges, Wiberg's bond orders (both in intrinsic atomic orbitals) and frontier levels are ωB97M-V's in SMD. Atoms are numbered by their lines in that point's own structure, and angles are in degrees.", "free_energies": "A free energy adds to each method's energy the zero-point and thermal terms of a rigid rotor and harmonic oscillator, with Grimme's free-rotor entropy for soft modes, at 1 mol/L. Each state is the lowest arrangement that was found for it, with no symmetry number or entropy of conformers, so values are for one bond. Changes of conformer and of hydrogen bonds, the moves of protons away from an intermediate's centre or within the reactants' and products' complexes, and a metal's uptake of water are all taken to be fast.", "barriers_and_rates": "The barrier is the largest rise in free energy along the path, from the separate reactants, their complex, or any intermediate that is reached before that rise's top. B3LYP-D4, with estimated thermal terms, judges which minima off the path are so reached. But where such a minimum seemed deep enough to raise the barrier, and its way in lay within about 30 kJ/mol of that top, ωB97M-V at 25 °C settles it for all methods. Every method's barrier is along the path that is lowest by ωB97M-V, which needn't be its own lowest. Rates are Eyring's, with no tunnelling or recrossing. The continuum is that of pure water at 25 °C at every temperature, which is a rough stand-in for a hot or concentrated bath, and its own entropy is counted in the energy. Bringing molecules together costs a gas's entropy here, so a barrier from the separate reactants probably grows too fast with temperature, by roughly 15 kJ/mol in 100 K, and these rates give no reliable activation energy. One sort of minimum off the path doesn't count towards the barrier: one with another of the molecules on its centre, if breaking the named bond from there was found to be clearly easier than returning to the path."}, "known_errors": "These calculations missed their check against measurements, in every method. On 31 measured rates of molecules in water, ωB97M-V's barriers are 13 kJ/mol (17%) off on average, which is over a hundredfold in rate. It orders 49 of 53 clearly different pairs of molecules' rates rightly, but its differences are about as far off as the measured ones are large. Against 19 etch rates of Si, Ge and their compounds, each taken as one site's barrier, it's 27 kJ/mol (30%) off, and orders only 16 of 21 clear pairs rightly, so it doesn't predict selectivities. Its 22 activation energies are 30 kJ/mol (51%) too low on average. No molecule tested an oxidation, fluoride's attack on Si, or any bond of Si or Ge but Si–O, and nothing tested HfO₂, ZrO₂, a low-k film or any III–V compound but AlN. In our oxidations by peroxides, ωB97M-V is on average 14 kJ/mol (about 12% of the barrier) above CCSD(T) at 100 highest saddles whose O–O is over 1.7 Å, by up to 49, but on average level with it at 292 shorter ones. So a barrier with a long O–O is probably too high, and its choice between two mechanisms with unlike O–O lengths is unreliable. The products' complex is the lowest oxidised form that was found, which may lie further steps beyond the last saddle. In our own tests, three new searches in place of the one, with an earlier and less thorough way of following them up, moved 102 barriers by 4 kJ/mol (6%) on average, 13 of them by over 10, and by at most 26. Converging and vibrating the structures again in a triple-zeta basis on every atom moved 21 smaller cases' barriers by 1.2 kJ/mol (1.4%) on average, and by at most 4. The forces leave out the grid's response. Adding it, on a finer grid, moved 34 structures' free energies by 0.3 kJ/mol on average (0.4% of a typical barrier), and by at most 3.", "separate_reactants": {"about": "The zero of every level is the cluster alone at 1 mol/L, and the etchant together with its waters at 1 mol/L, each in the continuum. That leaves out the coming together of Cl⁻, H₃O⁺ and H₂O₂ from a dilute bath, whose free energy is +42 kJ/mol by ωB97M-V at 1 mol/L, from three waters round each.", "cluster": {"centre": "Si2", "centre's_charge": 0.96, "centre's_neighbours": [{"atoms": "Si2–B1", "group": "BH₃, which leaves", "length_ang": 1.992, "bond_order": 1.02, "charge": -0.78}, {"atoms": "Si2–O3", "group": "OH", "length_ang": 1.71, "bond_order": 0.7, "charge": -0.94, "hydrogen_bonds_accepted": 0, "angle_from_the_leaving_atom": 115}, {"atoms": "Si2–H7", "group": "H", "length_ang": 1.504, "bond_order": 0.9, "charge": -0.21, "angle_from_the_leaving_atom": 117}, {"atoms": "Si2–H8", "group": "H", "length_ang": 1.509, "bond_order": 0.88, "charge": -0.23, "angle_from_the_leaving_atom": 115}], "highest_filled_eV": -8.628, "lowest_empty_eV": 1.025}, "etchant_with_its_waters": {"molecules": "H₂O₂ + Cl⁻ + H₃O⁺ + 2 H₂O", "highest_filled_eV": -9.955}}, "mechanism": "oxidation in one step", "lowest_path_found": [{"point": "the reactants' complex", "molecules": "BSiH₆O⁻ + H₂O₂ + Cl⁻ + H₃O⁺ + 2 H₂O", "free_energy_at_25_C_kJ_per_mol": {"ωB97M-V": 4.4, "PBE0-D3(BJ)": -1.7, "r²SCAN-D4": -1.7, "LC-ωPBE-D3(BJ)": 4.3, "CCSD(T)": 4.8, "ωB97M-V in C-PCM": -3.2}, "energy_without_thermal_terms_by_ωB97M-V_kJ_per_mol": -50.8, "centre": "Si2", "centre's_charge": 0.94, "centre's_neighbours": [{"atoms": "Si2–B3", "group": "BH₃, which leaves", "length_ang": 1.99, "bond_order": 1.02, "charge": -0.78}, {"atoms": "Si2–O1", "group": "OH", "length_ang": 1.722, "bond_order": 0.66, "charge": -0.86, "hydrogen_bonds_accepted": 1, "angle_from_the_leaving_atom": 115}, {"atoms": "Si2–H11", "group": "H", "length_ang": 1.505, "bond_order": 0.9, "charge": -0.21, "angle_from_the_leaving_atom": 116}, {"atoms": "Si2–H12", "group": "H", "length_ang": 1.5, "bond_order": 0.91, "charge": -0.2, "angle_from_the_leaving_atom": 117}]}, {"point": "saddle 1", "what": "Between the two ends of its descents, Si2–O5 forms, B3–O5 forms, Si2–B3 breaks, O4–O5 breaks and H21 moves from O8 to O4.", "unstable_mode_per_cm": "632i", "that_mode_mostly_changes": ["O4–O5", "B3–O5", "Si2–O5"], "free_energy_at_25_C_kJ_per_mol": {"ωB97M-V": 110.2, "PBE0-D3(BJ)": 93.4, "r²SCAN-D4": 58.1, "LC-ωPBE-D3(BJ)": 131.8, "CCSD(T)": 100.5, "ωB97M-V in C-PCM": 98.4}, "energy_without_thermal_terms_by_ωB97M-V_kJ_per_mol": 58.7, "centre": "Si2", "centre's_charge": 0.97, "centre's_neighbours": [{"atoms": "Si2–B3", "group": "BH₃, which leaves", "length_ang": 2.053, "bond_order": 0.9, "charge": -0.67}, {"atoms": "Si2–O1", "group": "OH", "length_ang": 1.697, "bond_order": 0.68, "charge": -0.9, "hydrogen_bonds_accepted": 1, "angle_from_the_leaving_atom": 123}, {"atoms": "Si2–O5", "group": "OH(O)", "length_ang": 2.434, "bond_order": 0.14, "charge": -0.36, "hydrogen_bonds_accepted": 0, "angle_from_the_leaving_atom": 69}, {"atoms": "Si2–H11", "group": "H", "length_ang": 1.503, "bond_order": 0.86, "charge": -0.22, "angle_from_the_leaving_atom": 100}, {"atoms": "Si2–H12", "group": "H", "length_ang": 1.495, "bond_order": 0.9, "charge": -0.21, "angle_from_the_leaving_atom": 119}], "other_changing_bonds": [{"atoms": "B3–O5", "length_ang": 2.562, "bond_order": 0.11}, {"atoms": "O4–O5", "length_ang": 1.644, "bond_order": 0.79}, {"atoms": "O4–H21", "length_ang": 1.067, "bond_order": 0.58}, {"atoms": "O8–H21", "length_ang": 1.435, "bond_order": 0.25}]}, {"point": "the products' complex", "molecules": "SiH₄O₂ + BH₅O + Cl⁻ + 3 H₂O", "free_energy_at_25_C_kJ_per_mol": {"ωB97M-V": -498.9, "PBE0-D3(BJ)": -481.4, "r²SCAN-D4": -490.2, "LC-ωPBE-D3(BJ)": -488.3, "CCSD(T)": -514.8, "ωB97M-V in C-PCM": -513.8}, "energy_without_thermal_terms_by_ωB97M-V_kJ_per_mol": -566.9, "centre": "Si2", "centre's_charge": 1.37, "centre's_neighbours": [{"atoms": "Si2–B3", "group": "BH₃(O), which leaves", "length_ang": 4.277, "bond_order": 0, "charge": -0.09}, {"atoms": "Si2–O1", "group": "OH", "length_ang": 1.641, "bond_order": 0.78, "charge": -0.94, "hydrogen_bonds_accepted": 0}, {"atoms": "Si2–O4", "group": "OH", "length_ang": 1.661, "bond_order": 0.73, "charge": -0.89, "hydrogen_bonds_accepted": 1}, {"atoms": "Si2–H11", "group": "H", "length_ang": 1.474, "bond_order": 0.9, "charge": -0.18}, {"atoms": "Si2–H12", "group": "H", "length_ang": 1.483, "bond_order": 0.87, "charge": -0.21}]}], "barrier": {"at_25_C_kJ_per_mol": {"ωB97M-V": 118.3, "PBE0-D3(BJ)": 97.9, "r²SCAN-D4": 69.7, "LC-ωPBE-D3(BJ)": 136.0, "CCSD(T)": 114.6, "ωB97M-V in C-PCM": 125.6}, "range_over_the_methods_kJ_per_mol": 66.3, "that_range_as_percent_of_ωB97M-V's_barrier": 56, "by_ωB97M-V_it_runs": "from intermediate 1, a side well that is reached more easily than that top, to saddle 1", "its_parts_by_ωB97M-V_kJ_per_mol": {"energy_in_a_vacuum": 142.0, "the_continuum": -20.4, "zero_point_energy": -8.9, "thermal_enthalpy": -3.0, "minus_T_times_entropy": 8.6}, "the_same_rise_by_the_structures'_B3LYP-D4_kJ_per_mol": 95.8}, "rates": [{"celsius": 25, "barrier_by_ωB97M-V_kJ_per_mol": 118.3, "log10_of_the_rate_per_second_with_1_mol_per_L_of_etchant_with_its_parts_together": {"ωB97M-V": -7.9, "PBE0-D3(BJ)": -4.4, "r²SCAN-D4": 0.6, "LC-ωPBE-D3(BJ)": -11.0, "CCSD(T)": -7.3, "ωB97M-V in C-PCM": -9.2}}, {"celsius": 80, "barrier_by_ωB97M-V_kJ_per_mol": 119.7, "log10_of_the_rate_per_second_with_1_mol_per_L_of_etchant_with_its_parts_together": {"ωB97M-V": -4.8, "PBE0-D3(BJ)": -2.4, "r²SCAN-D4": 2.4, "LC-ωPBE-D3(BJ)": -8.0, "CCSD(T)": -4.2, "ωB97M-V in C-PCM": -5.9}}], "other_minima": [{"point": "intermediate 1", "what": "an intermediate with the bond whole", "molecules": "BSiH₇O + H₂O₂ + Cl⁻ + 3 H₂O", "free_energy_at_25_C_kJ_per_mol": {"ωB97M-V": -8.1, "PBE0-D3(BJ)": -4.5, "r²SCAN-D4": -11.6, "LC-ωPBE-D3(BJ)": -4.2, "CCSD(T)": -14.1, "ωB97M-V in C-PCM": -27.2}, "energy_without_thermal_terms_by_ωB97M-V_kJ_per_mol": -62.9, "centre": "Si2", "centre's_charge": 1.24, "centre's_neighbours": [{"atoms": "Si2–B3", "group": "BH₄, which leaves", "length_ang": 2.206, "bond_order": 0.37, "charge": -0.33}, {"atoms": "Si2–O1", "group": "OH", "length_ang": 1.65, "bond_order": 0.76, "charge": -0.9, "hydrogen_bonds_accepted": 1, "angle_from_the_leaving_atom": 125}, {"atoms": "Si2–H11", "group": "H", "length_ang": 1.472, "bond_order": 0.9, "charge": -0.17, "angle_from_the_leaving_atom": 100}, {"atoms": "Si2–H12", "group": "H", "length_ang": 1.469, "bond_order": 0.92, "charge": -0.15, "angle_from_the_leaving_atom": 101}]}, {"point": "intermediate 2", "what": "an adduct", "molecules": "BSiH₉O₂ + H₂O₂ + Cl⁻ + 2 H₂O", "free_energy_at_25_C_kJ_per_mol": {"ωB97M-V": -12.8, "PBE0-D3(BJ)": -0.4, "r²SCAN-D4": -9.6, "LC-ωPBE-D3(BJ)": -4.0, "CCSD(T)": -17.1, "ωB97M-V in C-PCM": -22.7}, "energy_without_thermal_terms_by_ωB97M-V_kJ_per_mol": -68.4, "centre": "Si2", "centre's_charge": 1.27, "centre's_neighbours": [{"atoms": "Si2–B3", "group": "BH₄, which leaves", "length_ang": 2.615, "bond_order": 0.2, "charge": -0.34}, {"atoms": "Si2–O1", "group": "OH", "length_ang": 1.65, "bond_order": 0.76, "charge": -0.91, "hydrogen_bonds_accepted": 1, "angle_from_the_leaving_atom": 109}, {"atoms": "Si2–O8", "group": "OH₂", "length_ang": 2.048, "bond_order": 0.32, "charge": -0.67, "hydrogen_bonds_accepted": 1, "angle_from_the_leaving_atom": 161}, {"atoms": "Si2–H11", "group": "H", "length_ang": 1.467, "bond_order": 0.88, "charge": -0.17, "angle_from_the_leaving_atom": 84}, {"atoms": "Si2–H12", "group": "H", "length_ang": 1.466, "bond_order": 0.88, "charge": -0.18, "angle_from_the_leaving_atom": 84}], "imaginary_modes_counted_as_real_per_cm": ["11i"]}, {"point": "intermediate 3", "what": "an adduct", "molecules": "BSiH₉O₃ + Cl⁻ + 3 H₂O", "free_energy_at_25_C_kJ_per_mol": {"ωB97M-V": 4.4, "PBE0-D3(BJ)": 10.1, "r²SCAN-D4": -5.6, "LC-ωPBE-D3(BJ)": 7.1, "CCSD(T)": 1.8, "ωB97M-V in C-PCM": -16.8}, "energy_without_thermal_terms_by_ωB97M-V_kJ_per_mol": -54.0, "centre": "Si2", "centre's_charge": 1.24, "centre's_neighbours": [{"atoms": "Si2–B3", "group": "BH₄, which leaves", "length_ang": 2.203, "bond_order": 0.37, "charge": -0.35}, {"atoms": "Si2–O1", "group": "OH", "length_ang": 1.699, "bond_order": 0.67, "charge": -0.88, "hydrogen_bonds_accepted": 1, "angle_from_the_leaving_atom": 127}, {"atoms": "Si2–O5", "group": "OH(O)", "length_ang": 1.934, "bond_order": 0.36, "charge": -0.41, "hydrogen_bonds_accepted": 0, "angle_from_the_leaving_atom": 85}, {"atoms": "Si2–H11", "group": "H", "length_ang": 1.489, "bond_order": 0.84, "charge": -0.21, "angle_from_the_leaving_atom": 120}, {"atoms": "Si2–H12", "group": "H", "length_ang": 1.499, "bond_order": 0.81, "charge": -0.24, "angle_from_the_leaving_atom": 88}], "imaginary_modes_counted_as_real_per_cm": ["102i"]}], "net_reaction": {"about": "That bond's reaction with the neutral reagent, between separate molecules in the continuum with no explicit water, each at 1 mol/L but for water, which is pure. The path's own products may differ from these, as by taking up water. Against eight measured equilibria, ωB97M-V's net reactions are 28 kJ/mol (109%) too favourable for the four in which HF replaces a borate's OH, and 6 (47%) off on average for the rest.", "smiles": "OO + [BH3-][SiH2]O >> O + [BH3-]O[SiH2]O", "free_energy_at_25_C_kJ_per_mol": {"ωB97M-V": -477.3, "PBE0-D3(BJ)": -457.5, "r²SCAN-D4": -468.5, "LC-ωPBE-D3(BJ)": -468.9, "CCSD(T)": -489.1, "ωB97M-V in C-PCM": -475.6}, "energy_without_thermal_terms_by_ωB97M-V_kJ_per_mol": -498.0}, "other_saddles_or_held_points": {"about": "These are the structures' own B3LYP-D4 energies, with no thermal terms, above the reactants' complex. None is on the paths above.", "list": [{"between": ["intermediate 1", "a side reaction's product"], "is_a_saddle": false, "energy_kJ_per_mol": -1.6, "changing_bonds_ang": ["Si–O 3.37"]}, {"between": ["intermediate 2", "intermediate 1"], "is_a_saddle": true, "energy_kJ_per_mol": 15.4, "changing_bonds_ang": ["Si–O 2.64"]}, {"between": ["intermediate 1", "an adduct"], "is_a_saddle": true, "energy_kJ_per_mol": 15.6, "changing_bonds_ang": ["Si–O 1.97", "O–H 1.19", "O–H 1.23"]}, {"between": ["intermediate 3", "an adduct"], "is_a_saddle": true, "energy_kJ_per_mol": 16.5, "changing_bonds_ang": ["Si–O 1.98", "O–H 1.12", "O–H 1.32"]}, {"between": ["intermediate 3", "intermediate 1"], "is_a_saddle": true, "energy_kJ_per_mol": 17.4, "changing_bonds_ang": ["Si–O 2.35"]}, {"between": ["an adduct", "a side reaction's product"], "is_a_saddle": true, "energy_kJ_per_mol": 24.7, "changing_bonds_ang": ["Si–B 2.60"]}, {"between": ["the products' complex", "a side reaction's product"], "is_a_saddle": true, "energy_kJ_per_mol": 39.9, "changing_bonds_ang": ["B–O 2.89", "B–H 1.30", "O–O 1.66", "O–H 1.06", "O–H 1.62", "O–H 1.43"]}, {"between": ["the reactants' complex", "intermediate 1"], "is_a_saddle": true, "energy_kJ_per_mol": 46.5, "changing_bonds_ang": ["B–H 1.58", "O–H 1.45"]}, {"between": ["an adduct", "an adduct"], "is_a_saddle": true, "energy_kJ_per_mol": 78.0, "changing_bonds_ang": ["O–H 2.40", "O–H 2.47"]}]}, "starts_in_the_search": 24327, "doubts": ["Some of these results are doubtful; see the notes after them."], "series": ["SiH₂(OH) bound to a dopant, in which what changes is the group that leaves", "SiH₂(OH)–BH₃⁻ with each etchant"], "structures_ang": {"the separate cluster": ["B 1.036 -0.661 -0.185", "Si -0.645 0.398 -0.329", "O -1.423 0.702 1.164", "H 1.518 -0.784 -1.320", "H 0.787 -1.776 0.290", "H 1.832 -0.053 0.545", "H -1.763 -0.203 -1.136", "H -0.500 1.759 -0.964", "H -0.841 0.617 1.934"], "the reactants' complex": ["O 1.203 -1.327 -0.179", "Si -0.077 -2.427 -0.520", "B -1.863 -1.904 0.186", "O -1.068 1.660 1.211", "O -2.169 0.897 1.731", "Cl 1.369 0.326 2.474", "O 2.776 2.088 0.291", "O 1.556 0.764 -1.563", "O -0.854 1.637 -1.524", "H 2.058 1.359 -0.899", "H 0.442 -3.758 -0.050", "H 0.053 -2.515 -2.012", "H -1.819 -1.845 1.417", "H -2.179 -0.809 -0.296", "H -2.686 -2.757 -0.165", "H -1.004 1.634 -0.545", "H 2.391 1.617 1.072", "H -2.163 0.081 1.167", "H 1.441 -0.138 -1.060", "H 2.489 3.010 0.383", "H -0.268 1.243 1.645", "H 1.212 -0.919 0.721", "H -1.440 0.942 -1.865", "H 0.600 1.142 -1.620"], "saddle 1": ["O 0.950 -0.969 1.150", "Si 1.716 -0.949 -0.365", "B 0.895 -1.827 -2.028", "O -1.347 1.486 -0.929", "O -0.281 0.244 -1.083", "Cl 0.382 1.717 2.696", "O -1.624 -1.851 1.212", "O -2.273 0.780 1.281", "O 0.375 3.154 -0.051", "H -2.152 -0.208 1.298", "H 2.860 -1.892 -0.116", "H 2.380 0.383 -0.503", "H -0.010 -1.444 -2.765", "H 0.651 -2.950 -1.588", "H 1.969 -1.770 -2.638", "H -0.667 2.215 -0.650", "H -1.768 -2.353 2.028", "H -0.555 -0.110 -1.957", "H -1.544 1.115 1.857", "H -0.656 -1.632 1.206", "H -1.805 1.189 -0.013", "H 0.794 -0.101 1.590", "H 0.479 2.762 0.854", "H 1.231 3.013 -0.486"], "the products' complex": ["O -1.666 1.437 0.937", "Si -2.610 0.555 -0.074", "B 1.101 1.235 -2.088", "O -1.752 -0.622 -0.872", "O 1.923 -1.707 -0.343", "Cl -0.740 -2.794 1.037", "O 0.603 -0.247 -2.053", "O -0.133 -0.124 2.543", "O 2.201 0.573 1.190", "H -0.325 -0.329 -1.694", "H -3.117 1.479 -1.105", "H -3.704 -0.106 0.676", "H 2.272 1.200 -2.454", "H 0.996 1.724 -0.959", "H 0.381 1.833 -2.883", "H -1.469 -1.401 -0.318", "H 1.166 -2.156 0.098", "H 1.414 0.397 1.754", "H -1.135 0.941 1.612", "H 1.163 -0.834 -1.442", "H -0.256 -0.163 3.505", "H -0.321 -1.034 2.206", "H 1.854 1.108 0.452", "H 2.153 -0.968 0.274"], "intermediate 1": ["O 0.373 -0.752 -0.249", "Si -0.110 -1.926 -1.304", "B 0.973 -2.501 -3.138", "O -1.884 -0.764 2.028", "O -0.472 -0.676 2.302", "Cl -2.691 2.098 1.099", "O 1.606 2.963 1.064", "O -0.136 2.052 2.986", "O -0.126 1.758 -0.716", "H 2.450 2.493 1.140", "H -1.413 -1.551 -1.877", "H -0.026 -3.174 -0.534", "H -0.040 -3.135 -2.840", "H 0.794 -1.869 -4.154", "H 1.962 -3.189 -3.019", "H -2.129 0.160 1.746", "H -0.074 -0.765 1.393", "H 1.063 2.643 1.829", "H 0.196 0.224 -0.473", "H 1.170 -1.568 -2.275", "H -0.960 2.279 2.501", "H -0.103 1.076 2.882", "H -0.971 1.897 -0.228", "H 0.547 2.229 -0.165"], "intermediate 2": ["O 0.373 -1.035 -0.408", "Si 1.481 0.034 0.186", "B 3.852 -0.612 -0.710", "O -1.878 -1.562 1.016", "O -1.744 -0.962 2.319", "Cl -1.940 2.451 -0.551", "O -3.750 -0.059 -0.089", "O -0.013 0.988 1.211", "O -1.039 0.140 -2.622", "H -0.522 -0.379 -1.975", "H 2.083 -0.204 1.503", "H 1.690 1.261 -0.589", "H 4.348 -1.626 -0.237", "H 4.071 0.390 -0.046", "H 4.048 -0.453 -1.907", "H -2.626 -1.030 0.601", "H -1.135 -0.210 2.140", "H 2.592 -0.879 -0.677", "H -1.353 0.902 -2.093", "H -4.462 0.162 0.531", "H -0.669 1.504 0.636", "H 0.308 1.618 1.882", "H -0.450 -1.225 0.114", "H -3.265 0.789 -0.233"]}, "notes_on_the_results": {"doubts": ["For intermediate 3: a further imaginary mode of 102i cm⁻¹ remained, though it was pushed along that mode and relaxed again.", "A side branch leads to intermediate 2, with another of the molecules bound to the centre. By a scan on the learned potential, with ωB97M-V's energy at its top, breaking the named bond from there, or one like it, is easier than returning to the path. That rival reaction may well be the main one, and the barrier leaves its branch out."]}, "run_times": ["search by a learned potential (OrbMol-v2) plus a model of solvation, 4 runs (24 atoms): 294 to 932 s each on 32 vCPUs (AMD EPYC).", "convergence of saddles, with the descents to their ends, by B3LYP-D4 in C-PCM water, in PySCF, 38 runs (24 atoms): 42 to 2,945 s each on 8 vCPUs (AMD EPYC, Intel Xeon).", "relaxation of the lowest candidates by B3LYP-D4 in C-PCM water, in PySCF, 10 runs (24 atoms): 184 to 756 s each on 8 vCPUs (AMD EPYC, Intel Xeon).", "vibrations by B3LYP-D4 in C-PCM water, in PySCF, 6 runs (24 atoms): 450 to 998 s each on 16 vCPUs (AMD EPYC, Intel Xeon).", "def2-TZVPD single points in PySCF, in four functionals in SMD water, and in ωB97M-V also in C-PCM and a vacuum, 13 runs (3 to 24 atoms): 18 to 824 s each on 4 vCPUs (AMD EPYC, Intel Xeon).", "search by a learned potential (OrbMol-v2) plus a model of solvation, 4 runs (3 to 10 atoms): 10 to 190 s each on 4 vCPUs (AMD EPYC, Intel Xeon).", "relaxation of the lowest candidates by B3LYP-D4 in C-PCM water, in PySCF, 6 runs (3 to 15 atoms): 17 to 277 s each on 4 vCPUs (AMD EPYC, Intel Xeon).", "vibrations by B3LYP-D4 in C-PCM water, in PySCF, 6 runs (3 to 15 atoms): 7 to 371 s each on 4 vCPUs (AMD EPYC, Intel Xeon).", "search by a learned potential (OrbMol-v2) plus a model of solvation, 3 runs (15 atoms): 177 to 351 s each on 16 vCPUs (AMD EPYC, Intel Xeon)."]}